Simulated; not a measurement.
{"formula": "NaNpSn2Cl8", "space_group": "P-1", "property": "magnetic ground state among collinear orders", "method": {"name": "r²SCAN+rVV10", "program": "dft", "known_error": "On compounds of Ce, Yb and the actinides in our tests, it told rightly whether a magnet has a net moment or is an antiferromagnet in 29 of 41, and gave moments to 30 of 43 that have no magnetic order."}, "notes": ["The moments are spins alone, and a site's is that within a sphere whose radius is about 0.4 of its atom's shortest bond.", "The values with spin–orbit coupling rest on a further run, with no atom moved and the spins started along c. All the others leave it out. A small change in an actinide's spin doesn't show that the coupling matters little.", "A partly filled 5f shell has several states in r²SCAN, and a calculation can end in one that is up to 0.1 eV per atom above the lowest, with another gap and another ranking of the magnetic orders.", "The moments on neptunium are the spins alone, without the orbital moment, which opposes the spin and is usually as large or larger. The real moments on neptunium, and their order, may be quite different, or they may vanish.", "r²SCAN puts the filled 5f levels of neptunium too high and the empty ones too low, so the real gap may be much wider than r²SCAN's, as it was by 1.5 to 2 eV in our tests of three dioxides."], "caution": "Some of these results are doubtful; see the notes after them.", "values": {"magnetic_order": "ferromagnetic", "kind_of_order_is_decided_in_this_method": false, "net_moment_μB_per_formula_unit": 4.0, "magnetisation_T": 0.13, "site_moments_μB": {"Np": 3.68}, "with_spin_orbit": {"sizes_of_spin_moments_μB": {"Np": 3.55}, "net_spin_moment_μB_per_formula_unit": 3.88}, "without_it_on_the_same_k_points": {"sizes_of_spin_moments_μB": {"Np": 3.68}, "net_spin_moment_μB_per_formula_unit": 4.0}, "list_of_orders": [{"order": "spins opposed in all of the Np–Np pairs at 5.99 Å, all at 6.57 Å and none at 8.77 Å", "energy_meV_per_magnetic_atom": -5.0}, {"order": "spins opposed in none of the Np–Np pairs at 5.99 Å, none at 6.57 Å and all at 8.77 Å", "energy_meV_per_magnetic_atom": 0.0}, {"order": "parallel spins", "energy_meV_per_magnetic_atom": 0}, {"order": "spins opposed in none of the Np–Np pairs at 5.99 Å, all at 6.57 Å and none at 8.77 Å", "energy_meV_per_magnetic_atom": 0.1}]}, "structure": {"cell": {"a": 5.99, "b": 6.575, "c": 8.774, "alpha": 89.27, "beta": 90.73, "gamma": 90.16}, "sites": [["Na", "1a", 0, 0, 0], ["Np", "1b", 0, 0, 0.5], ["Sn", "2i", 0.4671, 0.4954, 0.2372], ["Cl", "2i", 0.2106, 0.8156, 0.7468], ["Cl", "2i", 0.2651, 0.887, 0.2611], ["Cl", "2i", 0.2496, 0.3434, 0.5483], ["Cl", "2i", 0.2687, 0.338, 0.956]], "relaxed_in": "r²SCAN+rVV10", "starting_structure": "a calculated one from the Alexandria database"}, "ground_state": {"method": "r²SCAN+rVV10", "program": "dft", "energy_above_hull_meV_per_atom": 73}, "notes_on_the_results": {"notes": ["By their coarse meshes of k-points, the list's energies can be several meV off.", "The magnetic order is undecided, since the lowest states are too close to rank with confidence. One of them has opposed spins and no net moment, and the values are for another.", "This is the lowest state found from 12 collinear starts. The list's distances and energies, per Np, are from rougher runs with fewer k-points, on the structure relaxed from parallel spins. With the full k-points, and relaxed only where that promised a gain, the best other state lies within 0.1 meV per Np of it. The gap depends on the order: in r²SCAN+rVV10 and on the same k-points, another state, with opposed spins and no net moment, has a gap that is 0.06 eV wider. The list leaves out further states, from +0.3 up."]}}